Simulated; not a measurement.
{"formula": "TlSc(SO4)2", "space_group": "P-3m1", "property": "electric field gradients and quadrupole couplings", "method": {"name": "r²SCAN", "program": "dft", "known_error": "In our tests on 74 crystals, 83 quadrupole couplings of various elements lay typically 10% from the measured ones, and within 25% four times in five, though small ones can be far off."}, "notes": ["The gradients are for atoms at rest. Vzz is the tensor's principal value of largest size. A coupling is the size of eQVzz/h, for the isotope's tabulated quadrupole moment Q (Stone, IAEA, INDC(NDS)-0833, 2021). A site's number counts its element's sites in the structure's order.", "Spin–orbit coupling is left out, which can move the gradients at and beside Tl. In our tests it moved some heavy elements' by next to nothing, and Bi's in Bi₂Se₃ by over half.", "We haven't compared a gradient at Tl with measurement, so the known error doesn't cover it.", "The remaining notes are on the crystal's structure and ground state.", "The gap in r²SCAN is typically 20 to 30% too narrow, by our tests."], "values": {"sites": {"Tl": {"Vzz_1e21_V_per_m2": 1.62, "asymmetry": 0.0}, "Sc": {"Vzz_1e21_V_per_m2": 0.21, "asymmetry": 0.0, "Vzz_axis": "along c", "isotope": "45Sc", "quadrupole_coupling_size_MHz": 1.14, "highest_NQR_line_MHz": 0.243}, "S": {"Vzz_1e21_V_per_m2": -3.39, "asymmetry": 0.0, "isotope": "33S", "quadrupole_coupling_size_MHz": 5.68, "highest_NQR_line_MHz": 2.84}, "O1": {"Vzz_1e21_V_per_m2": 12.7, "asymmetry": 0.0, "isotope": "17O", "quadrupole_coupling_size_MHz": 7.87, "highest_NQR_line_MHz": 2.36}, "O2": {"Vzz_1e21_V_per_m2": 14.1, "asymmetry": 0.04, "isotope": "17O", "quadrupole_coupling_size_MHz": 8.71, "highest_NQR_line_MHz": 2.61}}}, "structure": {"cell": {"a": 5.263, "c": 7.964}, "sites": [["Tl", "1a", 0, 0, 0], ["Sc", "1b", 0, 0, 0.5], ["S", "2d", "1/3", "2/3", 0.2775], ["O", "2d", "1/3", "2/3", 0.0957], ["O", "6i", 0.1811, 0.8189, 0.3431]], "relaxed_in": "r²SCAN", "starting_structure": "a calculated one from the Materials Cloud three-dimensional crystals database, as copied in the data set Massive Atomic Diversity"}, "ground_state": {"method": "r²SCAN", "program": "dft", "energy_above_hull_meV_per_atom": 9, "magnetic_order": "none"}, "notes_on_the_results": {"notes": ["The remaining notes are on the crystal's structure and ground state.", "The crystal lies 9 meV per atom above another structure of this formula, one built by analogy with a form of TlScSe₂O₈, in space group C2/m."]}, "run_times": {"this_property": ["r²SCAN single point with electric field gradients (12 atoms, 240 k-points): 9 s on 4 vCPUs (AMD EPYC)."]}}